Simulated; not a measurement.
{"film": "amorphous In–Y oxide (In:Y = 5:1)", "defect": "an oxygen vacancy", "series": "Oxygen vacancies in amorphous In–Y oxide (In:Y = 5:1), from site to site", "method": "Plane-wave PAW DFT in our DFT code, at the one k-point (¼, ¼, ¼) and at the film's own fixed lattice. r²SCAN found the structures, with the middle of a smooth cutoff at 330 eV in the searches and then at 540 eV. HSE06, DD-PBE0 and HISS are single points at those structures, at 510 eV. DD-PBE0 has 1/ε∞ = 0.248 of exact exchange, by the film's calculated ε∞, and HISS is a double range-separated hybrid. An even number of electrons was relaxed without spin, and then tested for a lower magnetic state in r²SCAN, but in the hybrids only at saddles with a narrow gap. \"HSE06, relaxed\" is no single point, but has each structure converged again in HSE06. At each charge DFT relaxed starting structures about the site, and for a full shell that stayed there a learned potential proposed more. The lowest form at the site was taken, which needn't be the lowest in the cell. Where hops were searched, it then settled, step by step, into any lower minimum that it reaches with its electrons kept, either over less than 0.2 eV or, if that minimum is no hop away, by a way no higher than its lowest hop. Values are for the settled form unless they say otherwise. A vacancy lies at that O site of the perfect film which is left over when all O are matched to those by the least movement, so it can move while trapped electrons stay on some of the same metals. An ionised one often settles at another site, and its main level then includes that move. Annealing, which wasn't done, would let an ionised one find lower sites and the glass close up further about it, and so raise its levels. Where no other start held two electrons, some moved metals or an O by 1 to 3 Å to make room for them, and how fast such a form arises is unknown. A formation energy has the Fermi level at the conduction edge, counts O from ½O₂ and H from ½H₂ at rest, and has Kumagai and Oba's correction for a charge's images. A level (q/q′) is the Fermi level at which those charges tie. Levels are counted from the same method's conduction edge in the perfect cell, with its atoms at rest, so a negative one is in the gap and a positive one in the band. That edge is at Γ, from a 2×2×2 mesh. Electrons that spread over more than a quarter of the atoms are the band's, and give no value. Atoms' shares and charges, lengths and harmonic wavenumbers are r²SCAN's. A free energy adds the ideal gas and three modes for each atom that comes or goes, and no other change in the film's vibrations or edges. To see whether the glass itself had relaxed, each full shell's form was undone, with any missing O put back in the best of up to 25 holes. A form one hop away wasn't, and may include such a gain. It's the end of one of the lowest few hops, and others may end lower. A metal counts as bonded to O and to H within 2.65 and 2.45 Å for In and 2.95 and 2.7 Å for Y. A bond to O is broken or made if it passes that by 0.15 Å on both sides. Coordinates are in Å from the O, the vacant site, the H or the middle of two H.", "film's_making": "The film is modelled by 6 cubic and periodic cells of 150 atoms, with no surface and no hydrogen of their own. They're fully oxidised (In at +3, Y at +3), so no cation dopes them, and they have no carriers. A learned potential cooled each from a melt, at 30 K/ps from 1,900 to 700 K, at no pressure. Its cations began mixed at random, and cells so small can't show whether they would separate. 2 more of this film's cells were dropped for beginning to crystallise. r²SCAN relaxed the cells to zero pressure, though a cube keeps a shear stress, mostly of 1 to 2 GPa, and aged them: it put a vacancy (neutral, and +2) or a proton at each O, or a hydride beside each metal atom, relaxed, undid that and relaxed again, and kept forms that were over 0.04 eV lower with no O–O or metal–metal bond. A wider search can still find lower ones. A sputtered or ALD film isn't made so, and its structure may differ.", "known_errors": "A random sample of defects was repeated, across some tens of amorphous oxides of In or Sn with various other cations. At the same structures, 34 r²SCAN levels differed in VASP by 0.03 eV, and 70 formation energies by 0.05 (root mean squares; 2 and 4% of the gap). From each method's conduction edge, 136 levels lay on average 0.53 eV higher in r²SCAN than in the RPA with G₀W₀'s edge, and 0.38 higher in HSE06 (20 and 14% of G₀W₀'s gap). DD-PBE0's and HISS's differed from the RPA's by 2 and 4% of it (root mean squares), though their gaps are 19 and 23% wider. None of those was a one-electron level, or that of a hydroxyl's own search. The following tests are of the same methods in amorphous In–Ga–Zn oxides, and not in this film. At 34 sites r²SCAN's search was repeated with twice the effort and another seed. Of their 60 forms, 49 kept their energy within 0.05 eV. Seven came out lower, by up to 0.4 eV (about 30% of r²SCAN's gap), and four higher, by up to 0.75. Forms in five compositions were relaxed again in cells eight times as large, in r²SCAN at the lower cutoff and with no new search. Some bare vacancies then gave their electrons to the band, and fell by 0.4 to 1.5 eV (30% of r²SCAN's gap or more), so the small cell can hold forms that a film wouldn't. They were all three neutral ones whose filled level lay within 0.3 eV of the conduction edge, three of 13 from there to 0.7, and seven of nine at +1 within 0.6, but none of 13 deeper forms. With electrons kept at the defect, 39 levels moved by 0.05 eV (root mean square; 4% of that gap), and 81 formation energies by 0.06, but 20 others, in which more than five atoms move over 0.5 Å, by 0.18 (15%). Where the ionised vacancy barely stays at its site, how far it settles depends on the search. ", "lab_check": "Nothing that this method gives for defects in this film has been checked against measurements. Against six measured amorphous oxides with Sn or Mg, HSE06's gaps were on average 31% too narrow, and HISS's and DD-PBE0's 12 and 15% off (root mean squares). What follows is of the same method in oxides of In, Ga and Zn alone. We found no measured thermodynamic level or formation energy of this defect in an amorphous film, so those and their trends with composition are unchecked. In crystalline ZnO, each method makes the vacancy deep, with no stable +1 charge, as is observed. Its filled level's depth there was 32% (1.0 eV) less than its absorption peak's energy in HSE06, which misses our bar of 0.8 eV, and 9 to 11% less in DD-PBE0 and HISS. With no bar set, 53 neutral vacancies' filled levels in amorphous InGaZnO₄ were compared with the mean optical depths of states in two sorts of transistor, which were put down to vacancies only by comparison with DFT. On average HSE06's were 17 and 31% too shallow, DD-PBE0's 36 and 13% too deep, and HISS's within 15%. HSE06's gap of amorphous InGaZnO₄ is 21% under measured ones, and DD-PBE0's and HISS's are 8 to 9% over.", "cell": {"atoms": "In50 Y10 O90", "side_Å": 12.67, "film's_density_g/cm³": 6.63}, "site": "cell 3, site 71 (In3Y), an O that was chosen at random, apart from its cell's others", "that_O_in_the_perfect_film": {"its_metals_(and_how_many_O_each_has)": "In at 2.05 Å (5 O), In at 2.15 Å (6 O), Y at 2.20 Å (7 O), In at 2.37 Å (6 O)", "Bader_charge_e": -1.33, "electron's_potential_energy_over_the_mean_at_O_eV": -0.24, "atoms_within_3.5_Å_xyz": "O 0.00 0.00 0.00; In 0.73 1.72 -0.86; In -1.92 0.40 0.88; Y 1.29 -1.74 0.37; In -0.81 -0.96 -2.01; O -2.36 0.42 -1.35; O -0.77 -2.61 -0.68; O -0.71 1.18 2.71; O 0.14 0.80 -2.93; O 1.52 -1.52 -2.17; O 1.75 2.41 0.83; O 1.14 -1.08 2.71; O -1.99 -1.47 2.03; O 3.14 -0.44 0.55; O -2.08 2.48 0.62; Y 1.56 1.17 2.71; O 2.66 1.50 -1.64"}, "cell's_gap_eV": {"r²SCAN": 1.58, "HSE06": 2.48, "DD-PBE0": 3.16, "HISS": 3.34, "HSE06, relaxed": 2.54}, "calculated_static_permittivity_in_the_correction": 16.1, "charges": [{"charge": "+2", "starting_structures": "25, of which 14 went to another place or bonding", "has_settled_at_another_O_site": {"its_metals_(and_how_many_O_each_has)": "In at 2.12 Å (6 O), In at 2.25 Å (6 O), In at 2.30 Å (6 O), Y at 2.48 Å (7 O)", "Bader_charge_e": -1.33, "electron's_potential_energy_over_the_mean_at_O_eV": 0.69}, "from_the_chosen_site_Å": 2.81, "film's_change": {"furthest_move": "O by 2.45 Å", "move_over_0.5_Å": "5 O and 1 In", "bonds_broken": "5 In–O", "bonds_made": "6 In–O"}, "atoms_within_3.5_Å_xyz": "O -0.14 -2.09 -1.04; In -0.20 1.78 -1.61; O 0.60 2.33 0.41; In -2.08 -1.42 -0.45; Y 2.25 0.91 0.94; O 0.90 -0.89 2.32; In 1.10 -2.38 0.80; O 2.13 0.96 -1.55; O -2.61 0.51 -0.90; O -1.30 -2.36 1.28; O -0.74 0.28 -2.88; O 2.85 -1.17 0.36; O -1.28 1.05 2.64; In -1.17 -1.06 2.91; In 0.41 -1.48 -3.07", "formation_energy_eV": {"r²SCAN": 2.03, "HSE06": 2.08, "DD-PBE0": 2.71, "HISS": 3.11, "HSE06, relaxed": 2.13}, "of_which_the_images'_correction_in_r²SCAN_eV": 0.25, "formation_energy_at_the_chosen_site,_before_it_settles_eV": {"r²SCAN": 4.42, "HSE06": 4.54, "DD-PBE0": 5.17, "HISS": 5.7, "HSE06, relaxed": 4.59}}, {"charge": "+1", "starting_structures": "7, of which 4 gave electrons to the conduction band", "trapped_electrons": {"of_the_highest_filled_level": "In with 4 O has 29% (and gains 0.53 e), In with 5 O has 6% (and gains 0.12 e)", "closest_of_those_metals": "In–In at 3.32 Å, against 3.43 in the perfect film"}, "film's_change": {"furthest_move": "In by 0.53 Å", "move_over_0.5_Å": "1 In", "bonds_broken": "1 In–O", "bonds_made": "1 In–O"}, "trapped_electrons'_Kohn–Sham_level_eV": {"r²SCAN": -0.76, "HSE06": -1.25, "DD-PBE0": -1.91, "HISS": -1.82, "HSE06, relaxed": -1.29}, "formation_energy_eV": {"r²SCAN": 4.1, "HSE06": 4.05, "DD-PBE0": 4.38, "HISS": 4.87, "HSE06, relaxed": 4.07}, "of_which_the_images'_correction_in_r²SCAN_eV": 0.09}, {"charge": "0", "starting_structures": "35", "trapped_electrons": {"of_the_highest_filled_level": "In with 3 O has 27% (and gains 0.88 e), In with 5 O has 5% (and gains 0.20 e)", "closest_of_those_metals": "In–In at 3.04 Å, against 3.43 in the perfect film"}, "film's_change": {"furthest_move": "O by 1.18 Å", "move_over_0.5_Å": "5 O, 1 In and 1 Y", "bonds_broken": "5 In–O and 1 Y–O", "bonds_made": "7 In–O"}, "atoms_within_3.5_Å_xyz": "In 0.49 1.50 -0.66; O -0.84 -1.46 -0.38; In -1.76 0.11 0.82; Y 1.26 -1.70 0.49; In -1.08 -0.77 -2.32; O -0.76 1.19 2.58; O 1.15 -1.03 2.67; O -2.18 2.17 0.42; O 1.72 2.48 0.74; O 3.19 -0.62 0.31; O 2.41 1.44 -1.71; O -1.96 -1.45 2.25", "trapped_electrons'_Kohn–Sham_level_eV": {"r²SCAN": -0.35, "HSE06": -0.78, "DD-PBE0": -1.41, "HISS": -1.18, "HSE06, relaxed": -0.81}, "formation_energy_eV": {"r²SCAN": 3.47, "HSE06": 3.25, "DD-PBE0": 3.28, "HISS": 3.82, "HSE06, relaxed": 3.25}, "a_lower_form_one_hop_away": {"hop": "the vacancy moves", "barrier_in_r²SCAN_eV": 1.63, "formation_energy_eV": {"r²SCAN": 3.29, "HSE06": 3.05, "DD-PBE0": 3.06, "HISS": 3.49, "HSE06, relaxed": 3.05}}}], "level_(+2/0)_from_the_conduction_edge_eV": {"r²SCAN": 0.72, "HSE06": 0.58, "DD-PBE0": 0.28, "HISS": 0.36, "HSE06, relaxed": 0.56}, "that_level_with_the_lower_forms_one_hop_away_eV": {"r²SCAN": 0.63, "HSE06": 0.48, "DD-PBE0": 0.18, "HISS": 0.19, "HSE06, relaxed": 0.46}, "stable_charge_at_the_conduction_edge,_before_any_hop": {"r²SCAN": "+2", "HSE06": "+2", "DD-PBE0": "+2", "HISS": "+2", "HSE06, relaxed": "+2"}, "those_methods_agree_on_it": true, "levels_with_every_charge_at_the_chosen_site_eV": {"(+2/0)": {"r²SCAN": -0.48, "HSE06": -0.64, "DD-PBE0": -0.94, "HISS": -0.94, "HSE06, relaxed": -0.67}, "(+2/+1)": {"r²SCAN": -0.32, "HSE06": -0.48, "DD-PBE0": -0.79, "HISS": -0.83, "HSE06, relaxed": -0.52}, "(+1/0)": {"r²SCAN": -0.63, "HSE06": -0.8, "DD-PBE0": -1.1, "HISS": -1.04, "HSE06, relaxed": -0.82}}, "correlation_energy_U_there,_the_second_electron's_level_less_the_first's_eV": {"r²SCAN": -0.31, "HSE06": -0.32, "DD-PBE0": -0.31, "HISS": -0.21, "HSE06, relaxed": -0.3}, "notes": ["At charge 0, the film doesn't go back once the defect is undone, but in r²SCAN stays 0.25 eV over where it began."], "note_on_the_runs": "A run of rough relaxations has up to four, with the time of all and the steps of the longest.", "run_times": ["rough r²SCAN relaxations of a search, in our DFT code, 46 runs (149 to 150 atoms): 90 to 1,435 s each on 4 vCPUs (AMD EPYC, Intel Xeon).", "relaxations with a learned potential, and not DFT, 2 runs (149 atoms): 7 to 8 s each on one shared H100.", "r²SCAN relaxation and single point, in our DFT code, 7 runs (149 to 150 atoms): 282 to 585 s each on 8 vCPUs (AMD EPYC, Intel Xeon).", "single points in HSE06, DD-PBE0, HISS, with the search for lower states, in our DFT code, 5 runs (149 to 150 atoms): 39 to 149 s each on one H100.", "HSE06 relaxation and single point, in our DFT code, 5 runs (149 to 150 atoms): 19 to 71 s each on one H100.", "the molecule O₂ in each method, in our DFT code (2 atoms): 44 s on one H200.", "r²SCAN force constants by finite differences, in our DFT code (150 atoms): 176 s on 8 vCPUs (AMD EPYC).", "single points in r²SCAN, HSE06, DD-PBE0, HISS, with the search for lower states, in our DFT code (150 atoms): 125 s on one H100.", "single points in HSE06, with the search for lower states, in our DFT code (150 atoms): 41 s on one H100."]}